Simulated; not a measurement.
{"formula": "YHfSn", "space_group": "P4/nmm", "property": "Bader charges", "method": {"name": "r²SCAN, with Bader's analysis of the density", "program": "our DFT code", "known_error": "In our tests on over 100 crystals, our DFT code's and VASP's mean charges of an element differed by 0.01 e in the median, and by about 0.3 e at most, in perchlorates, where our DFT code's match a calculation with all the electrons."}, "notes": ["A Bader charge is not an oxidation state: in a salt it's usually smaller, and in an alloy it also counts how the atoms share the space.", "Our own script averages the atoms' charges, and gives any maximum of the density on a bond between two like atoms of a non-metal or metalloid to those atoms.", "Electrons between the atoms, as in an electride, count as an atom's unless the density has a maximum there.", "The values leave out spin–orbit coupling."], "caution": "The crystal's structure or ground state is in some doubt; see the notes after the results.", "values": {"mean_charges_e": {"Y": 1.58, "Hf": 0.47, "Sn": -2.04}, "mean_basin_volumes_Å3": {"Y": 17.9, "Hf": 21.4, "Sn": 38.2}}, "structure": {"origin_choice": 2, "cell": {"a": 4.356, "c": 8.166}, "sites": [["Y", "2c", 0.25, 0.25, 0.3383], ["Hf", "2a", 0.75, 0.25, 0], ["Sn", "2c", 0.25, 0.25, 0.7353]], "relaxed_in": "r²SCAN", "starting_structure": "a calculated one from the Open Quantum Materials Database"}, "ground_state": {"method": "r²SCAN", "program": "our DFT code", "energy_above_hull_meV_per_atom": 17, "magnetic_order": "ferromagnetic", "kind_of_order_is_decided_in_this_method": false}, "notes_on_the_results": {"notes": ["The remaining notes are on the crystal's structure and ground state.", "The magnetic order is undecided, since the lowest states are too close to rank with confidence. DFT often gives a metal weak moments that the real one lacks, so this one's may not be real."]}, "run_times": {"this_property": ["Our DFT code, r²SCAN single point with Bader charges (6 atoms, 576 k-points, spin-polarised): 93 s on 4 vCPUs (AMD EPYC)."]}}